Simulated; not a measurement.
{"formula": "Sm2Ti2O5S2", "space_group": "I4/mmm", "property": "point defect", "of": {"defect": "Sm vacancy"}, "method": {"name": "DD-RSH-CAM supercell at one k-point, with the atoms held where r²SCAN left them after a search in PBEsol, and corrected for its size", "program": "VASP 6.6.1, with our DFT code for the band gap and the permittivities, and pydefect 0.10.1 for the correction"}, "notes": ["Charges from +1 to −3 were calculated, in a supercell of 99 atoms whose images lie 11.4 Å apart. There, at one mean-value k-point, away from Γ, VASP relaxed 27 defect structures with PBEsol, and then, with r²SCAN, the best at each charge that the defect held. A relaxation stops, often at its first step in the second functional, once it is predicted to gain under 4 meV more in the first or 8 meV in the second, and that gain is counted. One that runs out of steps may have up to 50 meV left. The size correction (after Kumagai and Oba) uses a static permittivity of 24 to 59 by axis.", "At a charge of −1 or above, the vacancy's holes can bond the anions around it in many ways. So further starting structures brought those anions together, or moved one towards the empty site. The most promising new structures, if any, were also relaxed in r²SCAN, and count where it finds them clearly lower. A still lower one isn't ruled out.", "Only the nearest neighbours are listed, so longer bonds may be left out.", "The remaining notes are on the crystal's structure and ground state.", "Sm is calculated as trivalent, with its 4f electrons held in the core, so their moment and levels are left out. Its PAW file is pslibrary's, regenerated with an added f projector that was set by agreement with VASP.", "Sm's empty 4f level may really lie below the conduction band, and narrow the gap.", "The gap in r²SCAN is typically 20 to 30% too narrow, by our tests."], "caution": "Some of these results are doubtful; see the notes after them.", "structure": {"cell": {"a": 3.816, "c": 23.136}, "sites": [["Sm", "4e", 0, 0, 0.3344], ["Ti", "4e", 0, 0, 0.0776], ["O", "2a", 0, 0, 0], ["O", "8g", 0, 0.5, 0.0972], ["S", "4e", 0, 0, 0.2038]], "relaxed_in": "r²SCAN", "starting_structure": "a measured one from the Crystallography Open Database"}, "values": {"host_band_gap_eV": 2.7, "stable_charges": null, "transition_levels": [{"charges": "+1/-3", "above_valence_band_eV": null, "below_conduction_band_eV": null}]}, "ground_state": {"method": "r²SCAN", "program": "our DFT code", "energy_above_hull_meV_per_atom": 0, "magnetic_order_without_4f_moments": "none"}, "notes_on_the_results": {"notes": ["VASP then ran DD-RSH-CAM on four of the defect's structures and on the perfect cell, with the atoms held. Those are the states that were stable in r²SCAN or might become so, and the hybrid hasn't tested any other charge. The valence-band top is the perfect cell's highest level, moved by r²SCAN's step from its k-point to the true top, and the gap of 2.7 eV is DD-RSH-CAM's by our DFT code. The 4f electrons of Sm are held in the core, so any band edge, level or trapping that they would bring is left out. DD-RSH-CAM's share of exact exchange falls from 100% at short range to 16% at long range, which is the inverse of the crystal's electronic permittivity, and is half way between at 0.4 Å. Where a band edge is made of d levels whose shell isn't full, DD-RSH-CAM's gap can be far too wide: by 1 to 3 eV in the monoxides from MnO to NiO (Liu et al., 2020, J. Phys.: Condens. Matter 32, 015502). In our tests it is 0.7 eV too wide in TiO₂, whose shell is empty, and in LiCoO₂, whose cobalt has no moment, it is 6.5 eV where HSE06 gives 4.2.", "As the Fermi level rises through the gap, the defect's charge seems to go from +1 to −3. (+1/−3) isn't settled: at a charge of 0, its electron might trap itself in so polar a crystal, and no distortion that would trap it was calculated. Whatever that state's energy, the charges +1 and −1 cross 1.41 eV above the valence-band top and 1.29 eV below the conduction-band bottom, so the donor level is at least that deep. The charge of −3 may not be stable at all, since the state at a charge of 0 may lie lower.", "Counting from the valence-band top, the study from r²SCAN's energies, in HSE06's gap of 2.0 eV, has (+1/−3) unsettled at 0.85 eV.", "At a charge of −3, its 4 nearest O (at first 2.48 Å away) move about 0.2 Å outwards, and its 5 nearest S (at first 2.84 to 3.02 Å away) move by under 0.05 Å on average. At a charge of +1, one S atom nearby moves 2.2 Å towards the site, and then has 2 S at 2.10 Å.", "At a charge of +1, DD-RSH-CAM leaves a force of 0.9 eV/Å, net of any in the perfect cell, on an atom, so that state might gain up to some tenths of an eV by relaxing.", "These further numbers aren't settled. By DD-RSH-CAM's own states, at +1, −1, −2 and −3, (+1/−3) lies 1.21 eV above the valence-band top."], "on_the_method": {"known_error": "This sort of defect wasn't checked systematically, but donors' levels deeper than 0.1 eV were 0.4 eV from measured ones on average, and anion vacancies' 0.2 eV."}}, "run_times": {"this_property": ["Our DFT code, r²SCAN DFPT permittivity and Born charges with their ground state (11 atoms, 128 k-points, 512-point k-mesh for the field's response in a reduced basis, 1,536-point k-mesh for the sum of the electric susceptibility): 4.2 min on 16 vCPUs (Intel Xeon).", "Our DFT code, RPA@r²SCAN dielectric matrix at one q-point with its ground state (11 atoms, 9 k-points, 703 empty bands, 150 eV screening cutoff): 14 s on 16 vCPUs (AMD EPYC).", "Our DFT code, DD-RSH-CAM single point (11 atoms, 147 k-points): 59 s on 16 vCPUs (AMD EPYC).", "Our DFT code, DD-RSH-CAM's screened stand-in single point with band energies (11 atoms, 147 k-points, bands at 1 k-point): 72 s on 16 vCPUs (AMD EPYC).", "Our DFT code, r²SCAN single point (11 atoms, 49 k-points): 6 s on 4 vCPUs (AMD EPYC).", "Our DFT code, HSE06 single point with band energies (11 atoms, 147 k-points, bands at 1 k-point): 1.9 min on 16 vCPUs (AMD EPYC).", "Our DFT code, r²SCAN single point with band energies (11 atoms, 144 k-points, bands at 4 k-points): 11 s on 4 vCPUs (AMD EPYC).", "Our DFT code, r²SCAN DFPT Γ-point phonons, permittivity and Born charges with their ground state (11 atoms, 128 k-points, 512-point k-mesh for the field's response in a reduced basis, 1,536-point k-mesh for the sum of the electric susceptibility): 7.8 min on 16 vCPUs (AMD EPYC).", "pydefect, finite-size charge corrections, 44 runs: 2 to 7 s each on 4 vCPUs (Intel Xeon), summing to 1.9 min.", "Its runs, timed or not, include those on the perfect crystal, and the semilocal search for the defect's structures."]}}